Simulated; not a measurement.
{"formula": "Pd4Ag3Au4", "space_group": "Immm", "property": "Mössbauer parameters", "of": {"nucleus": "197Au"}, "method": {"name": "r²SCAN", "program": "dft", "known_error": "Those of linear gold(I) were 11 to 38% too small, and those of square-planar gold(III) up to 1.9 mm/s off, most of all where the measured one is near zero."}, "notes": ["Spin–orbit coupling is left out, which can move the gradients at and beside Au. In our tests it moved some heavy elements' by next to nothing, and Bi's in Bi₂Se₃ by over half."], "caution": "Some of these results are doubtful; see the notes after them.", "structure": {"cell": {"a": 2.816, "b": 4.701, "c": 27.651}, "sites": [["Pd", "4i", 0, 0, 0.0879], ["Pd", "4i", 0, 0, 0.2644], ["Ag", "2b", 0, 0.5, 0.5], ["Ag", "4j", 0.5, 0, 0.3541], ["Au", "4i", 0, 0, 0.445], ["Au", "4j", 0.5, 0, 0.1773]], "relaxed_in": "r²SCAN", "starting_structure": "a calculated one from the Alexandria database"}, "values": {"sites": {"Au1": {"isomer_shift_mm_per_s": null, "quadrupole_splitting_mm_per_s": 0.96, "Vzz_1e21_V_per_m2": 8.85, "asymmetry": 0.41, "Vzz_axis": "along c (towards a neighbouring Au)"}, "Au2": {"isomer_shift_mm_per_s": null, "quadrupole_splitting_mm_per_s": 0.55, "Vzz_1e21_V_per_m2": 5.16, "asymmetry": 0.12, "Vzz_axis": "along b"}}}, "ground_state": {"method": "r²SCAN", "program": "dft", "energy_above_hull_meV_per_atom": 40, "magnetic_order": "none"}, "notes_on_the_results": {"notes": ["The parameters are for atoms at rest. Velocities are for the γ ray of 77.3 keV. The splitting has the sign of eQVzz, for the ground level's tabulated quadrupole moment Q of +547 mb (Stone, IAEA, INDC(NDS)-0833, 2021). A site's number counts its element's sites in the structure's order.", "At Au1 the isomer shift comes out as +0.65 mm/s.", "At Au1, a coarser mesh of k-points changes the quadrupole splitting by 0.05 mm/s.", "At Au2 the isomer shift comes out as +0.69 mm/s.", "At Au2, a coarser mesh of k-points changes the quadrupole splitting by 0.08 mm/s.", "By Löwdin's projections in the DFT code, Au1's d orbitals hold 9.78 electrons, and dxy + dx²−y² − (dxz + dyz)/2 − dz² is −0.03, with z along the axis of Vzz; Au2's d orbitals hold 9.76 electrons, and dxy + dx²−y² − (dxz + dyz)/2 − dz² is −0.02, with z along the axis of Vzz. These counts move charge from anions to cations, so they compare only between sites with like neighbours, and to about 0.03 electron. A positive imbalance makes Vzz more positive, but uneven p orbitals, which aren't counted, often outweigh it.", "The isomer shift is against a source in Pt, from the density at the nucleus by a straight line that is fitted to the measured shifts of 12 sites. It misses those by nearly a fifth of their range, so the shift isn't given as a value."]}, "run_times": {"this_property": ["r²SCAN single point with electric field gradients (11 atoms, 1,152 k-points): 39 s on 4 vCPUs (AMD EPYC).", "r²SCAN single point with electric field gradients on a coarser k-mesh as a check (11 atoms, 480 k-points): 76 s on 4 vCPUs (Intel Xeon).", "r²SCAN single point (11 atoms, 480 k-points): 1.8 min on 4 vCPUs (Intel Xeon).", "Together these used 15 vCPU-minutes."]}}